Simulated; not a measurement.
{"formula": "Cs3PtO2", "space_group": "Pnnm", "property": "relaxed structure and formation energy", "method": {"name": "r²SCAN+rVV10", "program": "dft"}, "notes": ["The values with spin–orbit coupling rest on a further run, with no atom moved and the spins started along c. All the others leave it out.", "The hull is built from a list of measured and predicted phases of these elements, in the same method. Most of those were relaxed by a learned potential and then loosely by DFT, which in a few left the potential's cell as it was.", "In our tests the cohesive energies of 22 transition metals missed by 0.4 eV per atom on average, and a compound carries its elements' errors in proportion.", "A label such as Cs1 counts that element's sites, in the structure's order.", "The formation energy is relative to bcc Cs, fcc Pt and O₂ molecules.", "Our list of phases has no other structure of this formula, so none was compared.", "Its gap is called direct or indirect in the zone of the magnetic cell, which is twice as large as the crystal's primitive cell and folds its bands.", "Without a U, the gap in r²SCAN+rVV10 of a compound with moments on an open d shell can be several times too narrow.", "The magnetic orders were compared without spin–orbit coupling, which is strong on Pt, and can change which is lowest.", "r²SCAN+rVV10 can choose the wrong magnetic order, or give one to a crystal that really has none."], "caution": "Some of these results are doubtful; see the notes after them.", "structure": {"cell": {"a": 6.224, "b": 11.477, "c": 4.733}, "sites": [["Cs", "2a", 0, 0, 0], ["Cs", "4g", 0.4173, 0.2291, 0], ["Pt", "2c", 0, 0.5, 0], ["O", "4g", 0.2373, 0.609, 0]], "relaxed_in": "r²SCAN+rVV10", "before_relaxation": {"source": "a calculated one from the Open Quantum Materials Database", "space_group": "Pnnm", "cell": {"a": 6.346, "b": 11.885, "c": 4.721}, "sites": [["Cs", "2a", 0, 0, 0], ["Cs", "4g", 0.4452, 0.2206, 0], ["Pt", "2c", 0, 0.5, 0], ["O", "4g", 0.2294, 0.6103, 0]]}}, "values": {"formation_energy_eV_per_atom": -1.102, "energy_above_hull_meV_per_atom": 0, "cohesive_energy_eV_per_atom": 3.46, "band_gap_eV": 0.25, "gap_is_direct": false, "least_direct_gap_eV": 0.34, "density_g_per_cm3": 6.15, "volume_Å3_per_atom": 28.18, "magnetic_order": "antiferromagnetic", "kind_of_order_is_decided_in_this_method": false, "net_moment_μB_per_formula_unit": 0.0, "formation_energy_with_spin_orbit_eV_per_atom": -1.098, "band_gap_with_spin_orbit_eV": 0.25, "dimensions_of_bonding": 3, "is_polar": false, "nearest_neighbours_Å": {"Pt–O": 1.94, "Cs–O": 2.84}, "neighbours": {"Cs1": "4 O at 3.14 Å [CsO₄ square, angles 82 to 98°]", "Cs2": "3 O (1 at 2.84 and 2 at 2.90 Å) [CsO₃ trigonal plane]", "Pt": "2 O at 1.94 Å (180° apart)", "O": "1 Pt at 1.94 Å and 5 Cs (1 at 2.84, 2 at 2.90 and 2 at 3.14 Å) [OPtCs₅ octahedron, uneven bonds, angles 75 to 109°]"}, "shortest_distances_of_other_pairs_Å": {"Cs–Pt": 3.58, "Cs–Cs": 3.7}, "lowest_mixture_of_other_formulas": [{"formula": "Cs2PtO2", "space_group": "I4/mmm", "share_of_atoms": 0.49, "formation_energy_eV_per_atom": -1.196, "structure_is_by_analogy": true}, {"formula": "Cs2O", "space_group": "R-3m", "share_of_atoms": 0.412, "formation_energy_eV_per_atom": -1.195, "structure_is_from": "the Materials Project"}, {"formula": "Cs3Pt7", "space_group": "P6/m", "share_of_atoms": 0.098, "formation_energy_eV_per_atom": -0.216, "structure_is_from": "our own calculations"}], "energy_above_that_mixture_meV_per_atom": -3}, "notes_on_the_results": {"notes": ["DFT reaches this structure both by itself and after a learned potential has taken the relaxation's first steps. No distortion of lower symmetry was looked for, except any that an order of spins or orbitals brings, so the crystal may be unstable against one.", "The relaxed crystal is itself among the listed phases, one from OQMD.", "The magnetic order is undecided, since the lowest states are too close to rank with confidence.", "The gap depends on the order: in r²SCAN+rVV10 and on the same k-points, another state, with a net moment of 1.0 μB per formula unit, has a gap that is 0.15 eV narrower.", "Spin–orbit coupling changes the gap by at most a third, and on average narrows the direct gaps by under a third of the least one, so the bands are taken not to be inverted by it."], "on_the_method": {"known_error": "On compounds with a large volume per atom in our tests, it missed measured formation enthalpies by 0.06 eV per atom and volumes by 1.7% on average. Its competing phases and elements may have used any of our builds. Put on one zero, their energies agreed within 0.13 meV per atom in nine of ten, but about one magnetic run in fifty ended in another state."}}, "run_times": {"relaxation_and_ground_state": ["The learned potential PET-MAD, first guess at the structure, which DFT may not use (12 atoms): 15 s on 4 vCPUs (Intel Xeon).", "r²SCAN+rVV10 single point, 7 runs (12 atoms): from 10 s (40 k-points, light settings) to 19 s (40 k-points, spin-polarised, light settings) on 4 vCPUs (AMD EPYC), summing to 1.8 min.", "r²SCAN+rVV10 single point, 9 runs (spin-polarised): from 10 s (24 atoms, 24 k-points, light settings) to 27 s (24 atoms, 60 k-points) on 16 vCPUs (AMD EPYC), summing to 1.9 min.", "r²SCAN+rVV10 relaxation, 2 runs (12 atoms, spin-polarised): 11 s (60 k-points, 6 steps) and 11 s (24 k-points, 5 steps) on 16 vCPUs (AMD EPYC).", "r²SCAN+rVV10 single point with band energies, 3 runs (24 atoms, spin-polarised): from 20 s (24 k-points, bands at 13 k-points) to 72 s (60 k-points, bands at 86 k-points) on 16 vCPUs (AMD EPYC), summing to 2.1 min.", "r²SCAN+rVV10+SOC single point with band energies, 2 runs (24 atoms, 24 k-points): 67 s (bands at 13 k-points) and 93 s (with a search for the band edges over many further k-points) on 16 vCPUs (AMD EPYC).", "Together these used 2.0 vCPU-hours."]}}